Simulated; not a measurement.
{"formula": "SrGdCuTe2Se", "space_group": "Cmcm", "property": "band gap", "method": {"name": "HSE06, without phonons or spin–orbit coupling, but for the values that name the coupling", "program": "dft", "known_error": "In our tests on 80 compounds of Cu or Ag, HSE06 missed the measured gap by 0.35 eV on average, and was usually too narrow."}, "notes": ["That is with the moments along c, and is only an estimate, since a magnet's band edges may be other states in the two methods.", "Coordinates of k are in the reciprocal axes of the conventional cell.", "The remaining notes are on the crystal's structure and ground state.", "r²SCAN+rVV10 can choose the wrong magnetic order, or give one to a crystal that really has none."], "caution": "The crystal's structure or ground state is in some doubt; see the notes after the results.", "structure": {"cell": {"a": 4.273, "b": 14.283, "c": 10.814}, "sites": [["Sr", "4c", 0, 0.2688, 0.25], ["Gd", "4a", 0, 0, 0], ["Cu", "4c", 0, 0.5259, 0.25], ["Te", "8f", 0, 0.3541, 0.5666], ["Se", "4c", 0, 0.93, 0.25]], "relaxed_in": "r²SCAN+rVV10", "starting_structure": "a calculated one from the Open Quantum Materials Database"}, "values": {"band_gap_eV": 1.24, "gap_type": "indirect", "valence_top_at": "Γ", "conduction_bottom_at": "zone-boundary point k = (0, 1, 0)", "least_direct_gap_eV": 1.65, "least_direct_gap_at": "zone-boundary point k = (0, 1, 0)", "band_gap_with_spin_orbit_eV": 1.06}, "ground_state": {"method": "r²SCAN+rVV10", "program": "dft", "energy_above_hull_meV_per_atom": 6, "band_gap_eV": 0.87, "band_gap_with_spin_orbit_eV": 0.69, "magnetic_order": "antiferromagnetic", "kind_of_order_is_decided_in_this_method": false}, "notes_on_the_results": {"notes": ["The gap with spin–orbit coupling is HSE06's, less the 0.18 eV that the coupling takes from the gap in r²SCAN+rVV10 on this structure.", "The remaining notes are on the crystal's structure and ground state.", "The magnetic order is undecided, since the lowest states are too close to rank with confidence.", "The gap depends on the order: in r²SCAN+rVV10 and on the same k-points, another state, with a net moment of 7.0 μB per formula unit, has a gap that is 0.18 eV narrower."]}, "run_times": {"this_property": ["HSE06 single point with band energies (12 atoms, 24 k-points, bands at 3 k-points, spin-polarised): 86 s on 16 vCPUs (Intel Xeon).", "PBEsol+U single point (12 atoms, 10 k-points, spin-polarised): 13 s on 4 vCPUs (Intel Xeon).", "HSE06 single point (12 atoms, 24 k-points, spin-polarised): 33 s on 16 vCPUs (Intel Xeon).", "Together these used 33 vCPU-minutes."]}}